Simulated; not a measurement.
{"property": "adsorption energy", "adsorbate": "HF", "adsorbate_name": "hydrogen fluoride", "adsorbate_formula": "HF", "surface": "bare Ru(10-10)", "series": ["Adsorption of the hydrides of C, N, O and F on bare Ru(10-10), changing the element", "Adsorption of the hydrogen halides on bare Ru(10-10), changing the halogen"], "definition": "The energy of the slab with one adsorbate, less those of the relaxed clean slab and the free adsorbate, so that a negative one means binding. It has no zero-point, thermal or spin–orbit term.", "method": "Plane-wave PAW DFT, with a dipole correction and Gaussian smearing of 0.2 eV, extrapolated to none. r²SCAN+rVV10 relaxed the slabs at a cutoff of 570 eV with a Γ-centred 3×3 mesh. rev-vdW-DF2, vdW-DF2 and RPBE each relaxed the lowest structure and its references again, with no search of its own (so a looser form may be lower in it) and with the slab scaled to its own lattice, at 510 eV (570 for vdW-DF2). The free adsorbate is in a box, at Γ with 0.01 eV of smearing. The DFT code's cutoffs are the middle of a smooth edge, and its single points have its search for lower electronic states. The slab's runs have no spin, though r²SCAN+rVV10 would lower the clean one's free energy at this smearing by 0.22 eV by making it magnetic, which is probably an artefact.", "slab": "The slab was cut from the bulk crystal, with 8 atomic layers. The lowest 4 are held at the bulk's places. Its cell has 64 Ru, and one adsorbate on one side, which is 1.09 per nm².", "search": "The learned potential PET-MAD with D3 and another learned potential proposed poses from 208 starts and 24 further moves. DFT took a few steps in 10 trials, and went on to relax 4. The search was for the whole molecule, and didn't look for its reactions, whose products may lie much lower. Starts were put in contact, so a barrier may lie between the gas and a structure here.", "known_errors": "Against 16 measured energies of NH₃ and small organic molecules on Cu, Ag, Au and Pt, r²SCAN+rVV10 failed our check. It missed them by 0.22 eV on average (31% of their mean), always binding too strongly, and changes between like cases by 0.22 eV (42%). The other methods' errors in the energies were 11% in rev-vdW-DF2, 34% in vdW-DF2 and 55% in RPBE (4 cases). None of those adsorbates had F. Against the RPA on its own structures, on Cu, Ru, Mo and TiN, r²SCAN+rVV10 bound molecules more strongly by 0.42 eV on average (44%, in 38 cases), and atoms and radicals by 0.45 eV (12%, in 17). rev-vdW-DF2 did so by 21% and 13%. In 70 random cases, two searches that were at least as thorough as this one differed by over 0.05 eV in five (by up to 1.2 eV, or about 50%), and in a sixth only one of them found a minimum with the molecule whole. So a lower structure is missed in a few per cent or more. In 25 cases, 1.3 to 2 times the area moved the energy by 0.02 eV on average (1%), and 0.19 at most. On ten metallic faces two more held layers moved CO's and O's energies by 0.06 eV on average (2%), and by 0.13 at most.", "adsorption_energy_eV": {"r²SCAN+rVV10": -0.48, "rev-vdW-DF2": -0.35, "vdW-DF2": -0.25, "RPBE": -0.14}, "agreement": "The 4 functionals agree on the sign. They span 0.34 eV, or 71% of r²SCAN+rVV10's value.", "in_r²SCAN+rVV10": {"geometry": {"about": "A bond here is a distance within 0.4 Å of the sum of two covalent radii, or 0.3 Å with H.", "binding": "Its F is bonded to 1 Ru of the surface.", "bonds_to_the_surface": {"adsorbate F to surface Ru": {"ang": [2.39], "bond_index_ICOBI": [0.1]}}, "height_of_its_lowest_F_over_the_outermost_Ru_ang": 2.24, "its_most_changed_bonds_free_and_adsorbed_ang": {"F–H": [[0.921, 0.95]]}, "largest_move_in_the_slab_but_for_H_ang": {"Ru": 0.02}, "shortest_distance_to_its_periodic_images_ang": 9.37}, "parts_of_the_energy_eV": {"straining_the_slab": 0.01, "straining_the_adsorbate": 0.03, "joining_the_two_in_those_shapes": -0.52}, "rVV10's_term_within_the_whole_eV": -0.11, "bader_charges_e": {"net_on_the_adsorbate's_atoms": -0.06, "at_its_closest_bonds_before_and_after": {"adsorbate F": [-0.72, -0.75], "surface Ru": [-0.06, 0.07]}}, "dipole_of_the_free_adsorbate_debye": 1.79, "work_function_clean_and_covered_eV": [4.83, 4.87], "d_band_centre_of_the_clean_site_from_the_fermi_level_eV": {"Ru": -1.62}, "vibrations": {"about": "Harmonic and unscaled. The slab is fixed but for atoms bonded to the adsorbate (unless 6.5 or more times as heavy as their partner), so some modes are partly the slab's. The zero-point change is with all of it fixed. The adsorbed list has only modes with over 12% of their kinetic energy on the adsorbate. Modes against the surface are rough, and those under 100 cm⁻¹ aren't listed.", "free_per_cm": [4092], "adsorbed_per_cm": [3462, 564, 311, 194, 156, 134], "change_of_zero_point_energy_on_adsorption_eV": 0.03}, "structure": {"about": "In Å, from the slab's nearest atom, with z along the outward normal.", "cell_ang": [[10.788, 0.0, 0.0], [-5.394, 8.504, 0.0], [0.0, 0.0, 25.0]], "adsorbate": ["F 0.01 -0.88 2.22", "H 0.01 -1.74 1.81"], "nearest_atoms_of_the_slab": ["Ru 0.00 0.00 0.00", "Ru 1.35 -2.13 -0.70", "Ru -1.35 -2.13 -0.70", "Ru 0.00 -4.25 -0.02", "Ru 2.71 0.00 -0.02", "Ru -2.71 0.00 -0.02", "Ru 2.70 -4.25 -0.02", "Ru -2.70 -4.25 -0.02", "Ru 1.35 2.13 -0.69", "Ru -1.35 2.13 -0.69"]}}, "as_the_other_functionals_relaxed_it": {"rev-vdW-DF2": {"lattice_longer_by_percent": 0.5, "binding": "Its F is near enough to the surface's Ru for a long or partial bond.", "distance_from_its_F_to_Ru_ang": 2.46}, "vdW-DF2": {"lattice_longer_by_percent": 3.6, "binding": "Its F is near enough to the surface's Ru for a long or partial bond.", "distance_from_its_F_to_Ru_ang": 2.69}, "RPBE": {"lattice_longer_by_percent": 1.4, "binding": "No atom of it is within bonding distance of the surface, and it has no ordinary hydrogen bond.", "distance_from_its_H_to_Ru_ang": 2.95}}, "orbital_levels_from_the_vacuum_eV": {"about": "An empty level within 1.2 eV of the vacuum is left out.", "r²SCAN+rVV10": {"free_adsorbate": {"highest_filled": -10.07}}}, "runs_below": "They are those on the slab with its adsorbate, and any that ran out of memory. The references' had like inputs, and are left out with their warnings. The first steps were stopped after six on purpose, which the DFT code can call a failure.", "run_times": ["relaxations with a learned potential, and not DFT (66 atoms): 7 s on one shared H100.", "search for poses with the learned potential PET-MAD-S 1.6.0 and D3 (66 atoms): 750 s on 16 vCPUs (AMD EPYC).", "r²SCAN+rVV10 first steps from several poses in the DFT code, 3 runs (66 atoms): 797 to 1,671 s each on 8 vCPUs (AMD EPYC).", "r²SCAN+rVV10 relaxation, 3 runs (66 atoms): 403 to 469 s each on 8 vCPUs (AMD EPYC).", "r²SCAN+rVV10 forces at displaced structures, for vibrations, in the DFT code (66 atoms): 2,074 s on 8 vCPUs (Intel Xeon).", "r²SCAN+rVV10 single point (66 atoms): 473 s on 8 vCPUs (AMD EPYC).", "rev-vdW-DF2 relaxation (66 atoms): 188 s on 8 vCPUs (AMD EPYC).", "rev-vdW-DF2 single point (66 atoms): 107 s on 8 vCPUs (AMD EPYC).", "vdW-DF2 relaxation (66 atoms): 544 s on 8 vCPUs (AMD EPYC).", "vdW-DF2 single point (66 atoms): 117 s on 8 vCPUs (AMD EPYC).", "RPBE relaxation (66 atoms): 485 s on 8 vCPUs (AMD EPYC).", "RPBE single point (66 atoms): 101 s on 8 vCPUs (AMD EPYC)."]}